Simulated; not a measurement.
{"formula": "Nb2Cr3Si", "space_group": "R-3m", "property": "orbital make-up of the electronic states", "method": {"name": "r²SCAN, with Löwdin's projections of the states", "program": "our DFT code", "known_error": "In our tests on 61 crystals, our DFT code and VASP agreed within 0.05 eV on a centre and 1 point on a share nine times in ten, but another choice of orbitals often changes a share by 10 to 60% of itself, and typically moves a centre by 0.1 eV, or by 0.3 for an early metal's d and 0.7 for a metal's p."}, "notes": ["Our DFT code projects the states on free atoms' orbitals, made orthogonal by Löwdin's method, and our own script averages over energy, so counts and shares are approximate.", "A shell's centre is the mean energy of the middle 80% of its filled states, over all its element's atoms, and its marks are the means around their 10% and 90% points. Its count includes its share of the bonds, so a formally empty shell has one too.", "Energies are from the Fermi level, and states are counted down to −17 eV. A shell may have gaps between its marks, so its centre is a mean and needn't be a level. Weight in a distant band can pull a mark far out, and the centre too.", "Densities of states are of both spins, and are converged to about 5%, except beside narrow peaks and in dips. Those at the Fermi level are averaged over about 0.1 eV, so beside a steep edge they take in its tail.", "The rest of the states lies in shells that aren't named, such as most elements' outer s, or in no orbital, as between the atoms. Most metals' empty p shells aren't projected on, so their neighbours' counts and shares take in part of that weight.", "The remaining notes are on the crystal's structure and ground state.", "r²SCAN puts the magnetic metals Cr, Fe and Co too low in energy beside many of their compounds, so one that has been made can seem unstable, most of all where that element is among its competing phases."], "structure": {"cell": {"a": 4.819, "c": 12.254}, "sites": [["Nb", "6c", 0, 0, 0.3767], ["Cr", "9d", 0.5, 0, 0.5], ["Si", "3a", 0, 0, 0]], "relaxed_in": "r²SCAN", "starting_structure": "a calculated one from the Alexandria database"}, "values": {"filled_shells": {"Nb 4d": {"electrons_per_atom": 4.2, "centre_eV": -2.28, "lower_mark_eV": -4.7, "upper_mark_eV": -0.7}, "Cr 3d": {"electrons_per_atom": 5.2, "centre_eV": -2.08, "lower_mark_eV": -4.0, "upper_mark_eV": -0.8}, "Si 3p": {"electrons_per_atom": 2.9, "centre_eV": -4.1, "lower_mark_eV": -5.7, "upper_mark_eV": -1.9}}, "states_at_the_fermi_level_per_eV_per_atom": 0.47, "mean_states_per_eV_per_atom_in_ranges_from_the_fermi_level": {"−1.5 to 0 eV": 1.01, "−0.3 to 0 eV": 0.43, "0 to 0.3 eV": 0.57, "0 to 1.5 eV": 1.14}, "shares_at_the_fermi_level_percent": {"Cr 3d": 50, "Nb 4d": 33, "Si 3p": 4, "the rest": 14}, "states_at_the_fermi_level_per_eV_per_atom_of_its_element": {"Nb 4d": 0.46, "Cr 3d": 0.47, "Si 3p": 0.13}}, "ground_state": {"method": "r²SCAN", "program": "our DFT code", "energy_above_hull_meV_per_atom": 111, "magnetic_order": "none"}, "notes_on_the_results": {"notes": ["Within 1.5 eV of the Fermi level the density of states, per eV and atom and averaged over about 0.1 eV, is highest (1.86) at +1.00 eV. Within 1.5 eV of the Fermi level it is lowest (0.38) at −0.10 eV.", "The remaining notes are on the crystal's structure and ground state.", "Another structure of this formula, one from OQMD in space group P6_3/mmc, lies 17 meV per atom below the crystal."]}, "run_times": {"this_property": ["Our DFT code, r²SCAN single point with density of states (6 atoms, 9×9×9 k-mesh, 17×17×17 k-mesh for the density of states): 15 s on 16 vCPUs (Intel Xeon)."]}}